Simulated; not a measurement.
{"formula": "TlHg2InF8", "space_group": "P-1", "property": "electric field gradients and quadrupole couplings", "method": {"name": "r²SCAN", "program": "dft", "known_error": "These runs use's own PAW data, which differ from the ground state's."}, "notes": ["The gradients are for atoms at rest. Vzz is the tensor's principal value of largest size. A coupling is the size of eQVzz/h, for the isotope's tabulated quadrupole moment Q (Stone, IAEA, INDC(NDS)-0833, 2021). A site's number counts its element's sites in the structure's order.", "Spin–orbit coupling is left out, which can move the gradients at and beside Tl, Hg and In. In our tests it moved some heavy elements' by next to nothing, and Bi's in Bi₂Se₃ by over half.", "We haven't compared a gradient at Tl and Hg with measurement, so the known error doesn't cover it.", "The remaining notes are on the crystal's structure and ground state.", "Without spin–orbit coupling, the gap in r²SCAN of a halide of Tl or Pb is typically about 10% too narrow."], "caution": "Some of these results are doubtful; see the notes after them.", "structure": {"cell": {"a": 4.665, "b": 5.481, "c": 7.744, "alpha": 96.78, "beta": 92.45, "gamma": 91.22}, "sites": [["Tl", "1a", 0, 0, 0], ["Hg", "2i", 0.4598, 0.4733, 0.7528], ["In", "1b", 0, 0, 0.5], ["F", "2i", 0.0947, 0.7426, 0.2885], ["F", "2i", 0.1329, 0.7803, 0.6829], ["F", "2i", 0.3791, 0.2318, 0.5144], ["F", "2i", 0.4839, 0.2673, 0.0221]], "relaxed_in": "r²SCAN", "starting_structure": "a calculated one from the Alexandria database"}, "values": {"sites": {"Tl": {"Vzz_1e21_V_per_m2": 6.82, "asymmetry": 0.79}, "Hg": {"Vzz_1e21_V_per_m2": 31.6, "asymmetry": 0.92, "Vzz_axis": "at 87° to its shortest bond (to F)", "isotope": "201Hg", "quadrupole_coupling_size_MHz": 295, "highest_NQR_line_MHz": 167}, "In": {"Vzz_1e21_V_per_m2": 11.3, "asymmetry": 0.46, "isotope": "115In", "quadrupole_coupling_size_MHz": 211, "highest_NQR_line_MHz": 34.5}, "F1": {"Vzz_1e21_V_per_m2": 7.35, "asymmetry": 0.69}, "F2": {"Vzz_1e21_V_per_m2": 10.4, "asymmetry": 0.3}, "F3": {"Vzz_1e21_V_per_m2": 10.3, "asymmetry": 0.75}, "F4": {"Vzz_1e21_V_per_m2": 11.6, "asymmetry": 0.18}}}, "ground_state": {"method": "r²SCAN", "program": "dft", "energy_above_hull_meV_per_atom": 60, "magnetic_order": "none"}, "notes_on_the_results": {"notes": ["Where the asymmetry is near 1, Vzz's sign and axis say little."]}, "run_times": {"this_property": ["r²SCAN single point with electric field gradients (12 atoms, 210 k-points): 31 s on 4 vCPUs (Intel Xeon)."]}}